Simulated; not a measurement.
{"material": "amorphous SiO₂/largely crystalline HfO₂ with an oxide layer of 75% Sc and 25% Bi", "family": "dipole layers between amorphous silica and largely crystalline hafnia", "design": {"dopant": "Bi", "codopant": "Sc", "share": 75}, "added_cations_1e14_per_cm2": {"Bi": 1.81, "Sc": 5.44}, "method": "Learned potentials made this structure. NEP89 quenched the two films, and PET-MAD relaxed them, and then, with every mass set to 25 u, melted the middle of the stack at 5000 K, held it at 3200 K for 4.5 ps, cooled it to 1400 K in 9 ps and then to 100 K, and relaxed it. r²SCAN at 500 eV (PAW, Γ point, dipole correction) then relaxed it for up to 12 steps, towards 0.12 eV/Å. Atoms tagged 0 stayed where the potentials put them, and those tagged 2 moved as one body. The undoped stacks' and crystalline oxides' values were calculated beforehand in the DFT code, with the same PAW files. A threshold shift is the vacuum step of a blank, which is the same stack with a layer of HfO₂, less this stack's.", "check_against_measurements": "This method missed its check: for six elements, differences between mean shifts were 0.32 V off, where 0.25 was allowed and predicting no change gives 0.44. That supports a large change's direction, and not its size. The other quantities are unchecked. No measured shift was compared for Bi. Measured with Sc alone, in other stacks: −0.05 V for a whole film of its oxide, with fixed charge taken out (Adachi et al., ECS Transactions 11(4), 157, 2007).", "limits": "There is no silicon channel, gate metal or fixed charge, and the layer was put at the interface by hand. The potentials have no explicit long-range electrostatics. PET-MAD's energies favour large dipoles more than r²SCAN's do, so it probably exaggerates differences between layers. The slab's free faces can set its gap. The melt's height is fixed by an assumed volume for each oxide, which the added thickness mostly repeats.", "note": "This is one small glass. Its step scatters from glass to glass by 0.6 to 1.2 V, depending on the layer, so only the mean of many is a prediction. A state's shares are as the DFT code divides it among the atoms, and another division would give other shares.", "zero_of_the_shifts": "The blank only adds HfO₂ to HfO₂, which should shift nothing, yet its vacuum step lies 0.26 ± 0.05 V from that of the stack with no layer, for an unknown cause. So the zero of these shifts is unsure by about that much, and those from the blank were mostly more negative than the measured ones.", "threshold_shift_of_all_cells_V": {"mean": -0.292, "standard_error": 0.066, "cells": 126, "mean_from_the_stack_with_no_layer": -0.022}, "r2SCAN": {"vacuum_step_hafnia_less_silica_eV": -1.076, "slab_gap_eV": 3.966, "highest_filled_state_shares": {"Si": 0.0, "O": 0.8, "Hf": 0.05, "Bi": 0.14, "Sc": 0.01}, "lowest_empty_state_shares": {"Si": 0.01, "O": 0.22, "Hf": 0.06, "Bi": 0.0, "Sc": 0.71}, "threshold_shift_V": -0.164, "largest_force_left_eV_per_angstrom": 0.084, "dopants": {"Bi": {"effective_coordination_number": 5.17, "oxygen_bond_angstrom": 2.317, "share_of_its_oxygens_on_Si": 0.3, "share_of_its_oxygens_on_Hf": 0.6}, "Sc": {"effective_coordination_number": 4.47, "oxygen_bond_angstrom": 2.057, "share_of_its_oxygens_on_Si": 0.41, "share_of_its_oxygens_on_Hf": 0.59}}, "Si_O_Si_bridges": 43, "oxygens_on_one_Si": 10, "O_O_bonds": 0}, "structure_from_the_learned_potentials": {"cell_angstrom": [10.5, 10.5, 29.0], "elements": "Si Si O O O O Si Si O Si Si Si O O Si O O O O O Si Si Si O Si Si O O Si Si O Si O O O O O Si Si O O O O O O O O O O O Si O Si O O O Si O O O Si O O O O O O O O Si Si O O O O O Hf Hf Hf O O O Hf O O O O O Hf O Hf O Hf O O O O Hf O O Hf O Hf Hf Hf O O Hf Hf O Hf O O O O O Hf O O O O O Hf Hf Hf O Hf O Hf O O O O O O Hf O O O O O Hf O Hf Bi O O Bi O Sc O O Sc O O Sc O O Sc Sc O Sc O O", "tags": "11101110100010000010101010011111000100001110011001001010010111100110010111211111121212222121212112221222111211222212111221212112221111222222112111111111111111111111", "positions_angstrom": [[2.355, 7.936, 12.31], [8.071, 1.104, 9.243], [1.21, 3.778, 10.638], [2.651, 1.291, 7.268], [2.209, 9.094, 16.185], [2.918, 8.978, 11.173], [3.392, 8.92, 15.047], [8.625, 1.405, 6.158], [10.335, 4.469, 12.966], [2.862, 2.906, 7.198], [1.826, 6.92, 8.551], [10.411, 3.842, 6.109], [8.628, 6.165, 11.853], [6.499, 3.457, 7.432], [7.624, 4.631, 7.476], [4.256, 3.054, 6.277], [7.015, 5.874, 6.652], [8.949, 10.359, 5.736], [6.301, 7.262, 12.467], [7.37, 8.236, 5.61], [0.172, 0.667, 11.123], [3.783, 0.12, 7.306], [2.588, 4.317, 9.988], [3.461, 9.398, 6.274], [7.698, 7.486, 11.729], [7.291, 8.768, 8.816], [8.755, 1.414, 7.802], [0.72, 7.645, 12.352], [10.123, 8.702, 12.988], [7.377, 3.913, 10.243], [8.555, 8.564, 12.585], [3.752, 3.454, 12.713], [2.096, 7.242, 5.405], [6.136, 8.044, 7.926], [7.091, 1.838, 5.672], [0.922, 4.383, 18.128], [9.135, 4.276, 7.022], [0.604, 6.722, 5.892], [6.324, 7.329, 6.463], [3.176, 3.6, 8.657], [2.492, 8.766, 13.711], [0.096, 10.079, 12.304], [7.184, 2.36, 9.741], [7.843, 4.937, 9.04], [9.776, 2.42, 5.527], [7.526, 7.99, 10.202], [1.513, 8.418, 9.112], [1.421, 3.504, 6.692], [3.222, 7.095, 7.728], [8.574, 3.662, 11.33], [3.409, 7.758, 6.25], [8.639, 8.682, 7.857], [8.777, 4.715, 12.536], [4.869, 7.239, 5.741], [2.207, 5.855, 9.684], [10.0, 7.893, 5.628], [8.78, 8.806, 6.209], [1.443, 0.359, 10.123], [7.026, 10.352, 9.064], [6.169, 4.656, 10.958], [0.85, 3.493, 12.192], [7.866, 4.456, 13.829], [0.42, 1.946, 12.117], [5.224, 0.85, 7.081], [3.758, 9.966, 8.766], [3.646, 0.469, 17.782], [3.694, 4.113, 11.19], [0.204, 5.249, 5.272], [0.657, 6.54, 7.51], [2.448, 9.599, 9.76], [5.748, 2.313, 6.56], [9.303, 0.781, 10.274], [3.656, 9.5, 19.847], [6.238, 2.398, 20.006], [7.916, 2.472, 23.723], [4.33, 7.649, 15.233], [2.22, 6.032, 18.423], [4.827, 4.29, 19.572], [7.498, 9.525, 18.198], [0.959, 0.56, 18.044], [8.878, 2.538, 19.687], [2.666, 5.977, 23.716], [10.021, 7.739, 19.604], [10.358, 2.475, 23.666], [3.833, 4.926, 17.711], [7.918, 5.971, 23.718], [2.659, 9.476, 23.72], [10.312, 7.728, 21.709], [9.062, 7.724, 23.295], [6.024, 7.511, 18.067], [6.476, 9.472, 22.195], [3.761, 2.558, 19.467], [9.063, 0.721, 23.298], [3.458, 7.669, 18.036], [7.589, 4.219, 21.906], [6.338, 4.235, 18.216], [8.644, 0.728, 17.998], [3.81, 0.724, 23.296], [5.062, 0.722, 21.711], [7.591, 0.72, 21.909], [2.256, 9.478, 18.332], [5.062, 7.722, 21.709], [3.81, 7.725, 23.292], [3.812, 4.224, 23.297], [10.093, 0.748, 19.545], [6.211, 9.451, 19.945], [0.953, 6.036, 20.069], [1.226, 5.977, 22.189], [7.436, 2.447, 18.21], [8.945, 5.931, 19.708], [6.476, 5.971, 22.194], [7.59, 7.724, 21.907], [5.062, 4.223, 21.712], [10.313, 0.724, 21.71], [0.964, 9.43, 20.035], [10.359, 5.976, 23.663], [10.088, 4.14, 19.643], [8.88, 4.214, 17.635], [6.255, 6.0, 20.056], [2.34, 7.728, 21.901], [2.341, 0.727, 21.904], [3.657, 5.98, 19.97], [6.475, 2.47, 22.196], [0.029, 4.589, 16.286], [1.223, 9.477, 22.19], [10.024, 8.662, 14.61], [4.792, 0.764, 19.594], [10.354, 9.477, 23.665], [1.227, 2.476, 22.192], [2.665, 2.476, 23.721], [7.214, 9.281, 16.213], [8.95, 9.441, 19.726], [0.855, 7.776, 18.046], [3.672, 2.335, 15.792], [5.101, 9.472, 23.663], [9.063, 4.221, 23.293], [5.107, 2.472, 23.669], [5.108, 5.976, 23.669], [7.911, 9.473, 23.728], [2.341, 4.226, 21.906], [9.602, 6.306, 15.679], [7.477, 5.936, 18.316], [10.313, 4.222, 21.707], [4.794, 7.746, 19.684], [2.445, 1.388, 14.358], [4.172, 10.333, 14.928], [2.165, 3.605, 13.184], [2.252, 2.383, 17.659], [6.129, 0.75, 18.032], [8.059, 7.687, 15.546], [3.968, 1.886, 12.911], [3.232, 6.621, 12.25], [5.141, 1.025, 16.238], [8.598, 7.703, 17.814], [4.817, 4.371, 13.555], [0.678, 7.636, 15.961], [6.695, 5.952, 16.083], [1.63, 5.93, 16.292], [5.04, 5.848, 12.054], [6.414, 4.154, 15.034], [0.866, 2.466, 20.041], [4.79, 6.556, 16.722], [6.613, 2.502, 16.126], [0.847, 2.91, 15.731]]}, "structure_after_r2SCAN": {"cell_angstrom": [10.5, 10.5, 29.0], "elements": "Si Si O O O O Si Si O Si Si Si O O Si O O O O O Si Si Si O Si Si O O Si Si O Si O O O O O Si Si O O O O O O O O O O O Si O Si O O O Si O O O Si O O O O O O O O Si Si O O O O O Hf Hf Hf O O O Hf O O O O O Hf O Hf O Hf O O O O Hf O O Hf O Hf Hf Hf O O Hf Hf O Hf O O O O O Hf O O O O O Hf Hf Hf O Hf O Hf O O O O O O Hf O O O O O Hf O Hf Bi O O Bi O Sc O O Sc O O Sc O O Sc Sc O Sc O O", "tags": "11101110100010000010101010011111000100001110011001001010010111100110010111211111121212222121212112221222111211222212111221212112221111222222112111111111111111111111", "positions_angstrom": [[2.407, 7.801, 12.118], [8.111, 1.08, 9.261], [1.329, 3.743, 10.65], [2.651, 1.291, 7.268], [2.462, 8.822, 15.977], [2.991, 8.978, 11.142], [3.575, 8.622, 14.79], [8.625, 1.405, 6.158], [10.509, 4.414, 13.01], [2.862, 2.906, 7.198], [1.826, 6.92, 8.551], [10.411, 3.842, 6.109], [8.758, 6.2, 12.032], [6.499, 3.457, 7.432], [7.624, 4.631, 7.476], [4.256, 3.054, 6.277], [7.015, 5.874, 6.652], [8.949, 10.359, 5.736], [6.46, 7.28, 12.541], [7.37, 8.236, 5.61], [0.228, 0.631, 11.117], [3.783, 0.12, 7.306], [2.668, 4.342, 9.991], [3.461, 9.398, 6.274], [7.792, 7.48, 11.681], [7.291, 8.768, 8.816], [8.755, 1.414, 7.802], [0.777, 7.559, 12.03], [10.229, 8.609, 12.768], [7.513, 3.916, 10.271], [8.713, 8.69, 12.213], [3.935, 3.372, 12.579], [2.096, 7.242, 5.405], [6.136, 8.044, 7.926], [7.091, 1.838, 5.672], [1.203, 4.066, 17.788], [9.135, 4.276, 7.022], [0.604, 6.722, 5.892], [6.324, 7.329, 6.463], [3.176, 3.6, 8.657], [2.448, 8.418, 13.632], [0.309, 10.043, 12.307], [7.28, 2.361, 9.799], [7.843, 4.937, 9.04], [9.776, 2.42, 5.527], [7.48, 7.856, 10.133], [1.519, 8.418, 9.116], [1.421, 3.504, 6.692], [3.222, 7.095, 7.728], [8.845, 3.754, 11.201], [3.409, 7.758, 6.25], [8.639, 8.682, 7.857], [8.95, 4.673, 12.524], [4.869, 7.239, 5.741], [2.197, 5.85, 9.671], [10.0, 7.893, 5.628], [8.78, 8.806, 6.209], [1.486, 0.367, 10.094], [7.026, 10.352, 9.064], [6.389, 4.647, 11.122], [0.987, 3.421, 12.188], [8.023, 4.185, 13.728], [0.443, 1.919, 12.09], [5.224, 0.85, 7.081], [3.758, 9.966, 8.766], [3.936, 0.128, 17.488], [3.858, 4.12, 11.103], [0.204, 5.249, 5.272], [0.657, 6.54, 7.51], [2.469, 9.597, 9.746], [5.748, 2.313, 6.56], [9.341, 0.698, 10.277], [3.917, 9.181, 19.57], [6.514, 2.087, 19.697], [8.185, 2.152, 23.405], [4.498, 7.326, 14.876], [2.468, 5.723, 18.09], [5.105, 3.985, 19.25], [7.74, 9.22, 17.931], [1.245, 0.268, 17.759], [9.156, 2.222, 19.387], [2.935, 5.656, 23.399], [10.284, 7.42, 19.283], [10.627, 2.155, 23.348], [4.139, 4.663, 17.379], [8.187, 5.65, 23.4], [2.929, 9.156, 23.403], [10.581, 7.407, 21.391], [9.332, 7.404, 22.978], [6.276, 7.198, 17.801], [6.745, 9.152, 21.878], [4.044, 2.254, 19.154], [9.333, 0.401, 22.98], [3.714, 7.366, 17.732], [7.858, 3.898, 21.588], [6.606, 3.9, 17.863], [8.924, 0.402, 17.697], [4.079, 0.403, 22.978], [5.331, 0.402, 21.393], [7.86, 0.399, 21.592], [2.513, 9.167, 18.052], [5.332, 7.401, 21.391], [4.079, 7.404, 22.975], [4.081, 3.904, 22.98], [10.362, 0.437, 19.233], [6.471, 9.136, 19.651], [1.223, 5.718, 19.743], [1.496, 5.656, 21.872], [7.72, 2.114, 17.907], [9.217, 5.616, 19.369], [6.745, 5.65, 21.877], [7.859, 7.403, 21.59], [5.331, 3.902, 21.395], [10.582, 0.403, 21.392], [1.223, 9.093, 19.724], [10.628, 5.656, 23.345], [10.372, 3.818, 19.316], [9.16, 3.872, 17.319], [6.521, 5.654, 19.738], [2.609, 7.407, 21.584], [2.61, 0.406, 21.587], [3.906, 5.655, 19.653], [6.744, 2.149, 21.878], [0.298, 4.264, 15.945], [1.493, 9.156, 21.873], [10.073, 8.338, 14.362], [5.06, 0.448, 19.294], [10.623, 9.156, 23.348], [1.496, 2.155, 21.875], [2.934, 2.156, 23.404], [7.329, 9.013, 15.952], [9.218, 9.118, 19.424], [1.1, 7.44, 17.711], [4.036, 1.966, 15.513], [5.37, 9.152, 23.346], [9.332, 3.9, 22.976], [5.376, 2.152, 23.352], [5.378, 5.656, 23.351], [8.18, 9.152, 23.411], [2.61, 3.905, 21.588], [9.853, 6.007, 15.452], [7.728, 5.609, 18.006], [10.582, 3.901, 21.39], [5.033, 7.432, 19.386], [2.714, 1.142, 14.086], [4.392, 9.99, 14.563], [2.357, 3.472, 13.086], [2.576, 2.064, 17.351], [6.409, 0.429, 17.759], [8.286, 7.399, 15.362], [4.19, 1.8, 12.641], [3.349, 6.538, 12.034], [5.498, 0.578, 15.915], [8.823, 7.414, 17.485], [4.942, 4.26, 13.521], [0.946, 7.321, 15.587], [6.936, 5.688, 15.836], [1.888, 5.618, 15.945], [5.196, 5.846, 12.153], [6.576, 3.824, 14.92], [1.143, 2.162, 19.731], [5.029, 6.313, 16.418], [6.905, 2.106, 15.85], [1.159, 2.573, 15.419]]}, "run_times": ["melt and quench of 2 cells with the learned potential PET-MAD, 64 runs (164 atoms): 3,296 to 5,388 s each on 4 vCPUs (AMD EPYC).", "r²SCAN relaxation, 126 runs (164 atoms): 92 to 1,962 s each on 16 vCPUs (AMD EPYC, Intel Xeon).", "HSE06 single point, 4 runs (164 atoms): 405 to 858 s each on 16 vCPUs (AMD EPYC, Intel Xeon)."]}